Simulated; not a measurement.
{"step": "Al(C2H5)* → Al* + C2H5*", "covered_by": "C*, 15 in the cell, or 10.7 a nm²", "face": "Al₃Ti(110)", "about": "Part of a network of reactions for the thermal atomic layer deposition of Al3Ti on itself. The slab was cut from the crystal at rev-vdW-DF2's lattice (a = 3.833, c = 8.610 Å), and is 8.1 Å thick, with its lowest 57% of atoms held and Al outermost. In rev-vdW-DF2 it had the lowest surface energy of 23 endings of 9 low-index faces that aren't polar, each in its smallest cell, at chemical potentials midway between those of the film's equilibria with its two neighbouring solids. In rev-vdW-DF2's tests of this slab with Cl, CO and an adatom, a finer k-mesh than the energies' moved an energy of adsorption by up to 0.03 eV (1.9%), a wider cell (where the site was the same) by 0.007 eV (0.5%), and more held layers by 0.07 eV (4.5%), where the percentages are of those energies' mean size.", "method": "Plane-wave PAW DFT in our DFT code. rev-vdW-DF2 made the structures and vibrations, from starts that learned potentials proposed, and r²SCAN+rVV10, optB88-vdW and RPBE are single points on those structures. optB88-vdW is close kin to rev-vdW-DF2, so their agreement shows little. RPBE has no dispersion, so it binds large fragments too weakly, to the slab and to each other. A star marks what is adsorbed. Energies are electronic, with no zero-point energy unless they say so. PET-MAD ran with D3 dispersion. The slab is Al66Ti18, with its lowest 48 atoms held, in a cell of 1.40 nm² by 27.5 Å, with a dipole correction. Its k-mesh is 2×2 shifted for structures and 3×3 shifted for energies, which are extrapolated from a Gaussian smearing of 0.2 eV. Each energy had a search for lower electronic states. rev-vdW-DF2's also tested for a magnet, and the other methods have spin only where it found one. In a bond or a structure the slab's atoms are marked (s) and the layer's (l), and z is from the slab's highest atom under the layer alone. Atoms count as bonded within 1.22 times the sum of their covalent radii plus 0.1 Å, and hollows of different stacking aren't told apart. Wavenumbers are with the slab held still, so by the reduced mass the stretch of a bond to one of its atoms is too low, by up to about half where that atom is much the lighter. The layer is held still too, so the stretch of a heavy atom's bond to one of its light atoms can be several times too low. The layer's copies are spectators, and whatever the equation names is added to them. Every structure has that same count, which stay whole on the slab but are arranged anew, and its energy is taken against the layer alone, as its own search arranged it, which needn't be the lowest way. What is added can squeeze the spectators into the rest of a small cell, which can cost more than on a wide face at this coverage. Only a metal atom that is added, bare or in a complex, may bond to spectators, and not if one of its ligands is their like. Any other bond to one counts as another species, and so as another step. Whether such a layer would form, or last at a process's temperature, isn't tested here. Each reactant and product is at its lowest found, in a cell of its own with the whole layer.", "the_layer_alone_in_rev-vdW-DF2": {"copies_by_their_bonds": {"C to 4 Al and 1 Ti": 6, "C to 3 Al and 1 Ti": 4, "C to 4 Al and 2 Ti": 3, "C to 5 Al and 1 Ti": 2}, "copies_under_a_slab_atom": 9, "it_rebuilds_the_face": "It moves atoms of the slab by up to about 1.7 Å."}, "search": "The learned potential PET-MAD began 18 scans and 40 guesses with the bonds half made, tried tops in 64 further arrangements of the spectators, and refined the lowest. DFT tried 2 of its lowest paths, and a lower one may exist. Moves between sites, of the spectators too, are taken to be faster than the step.", "known_errors": ["Against 15 barriers of small molecules on Ru, Rh, Ir and NiAl, derived from measurements (three are those of functionals that match molecular beams, one of them RPBE), the mean absolute error was 0.41 eV (46% of the mean size) in rev-vdW-DF2, 0.50 (55%) in r²SCAN+rVV10, 0.35 (39%) in optB88-vdW and 0.16 (18%) in RPBE. On average rev-vdW-DF2 put the 7 from the gas 0.56 eV (77%) too low, the 5 splittings on the surface 0.29 eV (31%) too low and the 3 recombinations 0.28 eV (22%) too high. In rev-vdW-DF2, 29 differences between them of over 0.2 eV (0.87 on average) were 58% off, and 86% had the right sign. So rev-vdW-DF2 missed our pass mark (0.2 eV and 25%, with differences under 50% off and 85% right in sign). RPBE met it. Trends between faces are barely tested. No measured case had a halogen, a precursor or a large ligand, or was on Mo or a silicide.", "In all 26 whole reactions that were checked against tabulated enthalpies (of metal halides, carbonyls and RuO₄), all four methods put the way from the gaseous precursor to the film too far uphill, by a mean 1.6 to 1.9 eV a molecule (47% to 57% of the mean size). Their spread doesn't show this error, and how it's shared among the steps is unknown.", "That check is of clean faces. Among spectators only two values were checked, water's binding among O on Ru and CO's barrier to burning among O on Rh (with 0.44 of a layer, against the measured 0.5), and the mean absolute error was 0.18 eV (20% of the mean size) in rev-vdW-DF2, 0.33 (37%) in r²SCAN+rVV10, 0.18 (21%) in optB88-vdW and 0.27 (30%) in RPBE. These are too few for a pass.", "A lower arrangement may exist. A fragment that is no step's reactant has seldom had such a start.", "Of 161 random states and tops on covered faces, a search twice as long from another seed found one lower by over 0.1 eV for 29 (18%), by 1.12 eV at most, and only a higher one for 25. It found one for 1 of the 2 that had none.", "In 14 random cases with no spin in the narrower cells, VASP's r²SCAN+rVV10 gave the saddles' heights over their two ends within 0.008 eV of this program's on average (1.0% of their mean size), and 0.04 eV at worst."], "outcome": "The top is a saddle that was converged on DFT's forces, with a negative curvature along its mode. DFT relaxations from its two sides gave the structures before and after it. Those could stop at 0.05 eV/Å, so either may be a shelf and no true minimum.", "top_above_the_reactants_eV": {"covered": {"rev-vdW-DF2": 0.75, "r²SCAN+rVV10": 0.67, "optB88-vdW": 0.82, "RPBE": 0.81, "range": "0.15 eV, 20% of their mean size (0.15 eV without RPBE)"}, "clean": {"rev-vdW-DF2": 1.06, "r²SCAN+rVV10": 1.08, "optB88-vdW": 1.06, "RPBE": 1.23}}, "top_above_the_products_eV": {"covered": {"rev-vdW-DF2": 0.91, "r²SCAN+rVV10": 0.96, "optB88-vdW": 0.72, "RPBE": 0.8, "range": "0.24 eV, 28% of their mean size (0.24 eV without RPBE)"}, "clean": {"rev-vdW-DF2": 0.58, "r²SCAN+rVV10": 0.5, "optB88-vdW": 0.61, "RPBE": 0.71}}, "reaction_energy_eV": {"covered": {"rev-vdW-DF2": -0.16, "r²SCAN+rVV10": -0.29, "optB88-vdW": 0.11, "RPBE": 0.0, "range": "0.40 eV, 286% of their mean size (0.40 eV without RPBE)", "signs": "differ"}, "clean": {"rev-vdW-DF2": 0.48, "r²SCAN+rVV10": 0.59, "optB88-vdW": 0.45, "RPBE": 0.52}}, "rise_of_the_top_from_the_clean_face_eV": {"rev-vdW-DF2": -1.33, "r²SCAN+rVV10": -1.49, "optB88-vdW": -1.52, "RPBE": -1.57, "range": "0.24 eV, 16% of their mean size (0.19 eV without RPBE)", "signs": "agree"}, "rates": {"about": "By transition-state theory, at kT/h over the highest in free energy of the top and the two sides, with no tunnelling, diffusion or count of equivalent paths. Where two fragments meet, a constant is per site, and is to be multiplied by both coverages. The adsorbate's atoms vibrate harmonically on a rigid slab, with imaginary modes and those under 50 cm⁻¹ raised to that, which understates the entropy of what is loosely bound. They leave out the layer's own vibrations and the entropy of its arrangements.", "°C": [200, 300, 400], "forward": {"rev-vdW-DF2_zero_point_change_to_the_top_eV": -0.04, "rev-vdW-DF2_prefactor_over_the_top_at_300_°C_per_s": "1.7e+12", "log10_rate_constant_per_s": {"rev-vdW-DF2": [4.7, 6.0, 7.0], "r²SCAN+rVV10": [5.5, 6.7, 7.5], "optB88-vdW": [3.9, 5.4, 6.4], "RPBE": [4.1, 5.5, 6.5], "range": [1.6, 1.3, 1.1], "range_without_RPBE": [1.6, 1.3, 1.1]}}, "backward": {"rev-vdW-DF2_zero_point_change_to_the_top_eV": -0.03, "rev-vdW-DF2_prefactor_over_the_top_at_300_°C_per_s": "1.1e+12", "log10_rate_constant_per_s": {"rev-vdW-DF2": [2.6, 4.3, 5.4], "r²SCAN+rVV10": [2.1, 3.8, 5.0], "optB88-vdW": [4.7, 6.0, 6.9], "RPBE": [3.8, 5.2, 6.2], "range": [2.6, 2.2, 1.9], "range_without_RPBE": [2.6, 2.2, 1.9]}}}, "in_rev-vdW-DF2": {"apart": {"Al(C2H5)*": "Al to 3 Al and 1 Ti; Al to a spectator's C (×3)", "Al*": "Al to 5 Al and 1 Ti; Al to a spectator's C (×2)", "C2H5*": "C to 1 Al"}, "along_the_path": {"before": {"eV_against_the_top_on_the_structures_mesh": -0.69, "parting_Al1–C2_Å": 1.98, "bonded": "Al to 3 Al and 1 Ti; Al to a spectator's C (×3)"}, "top": {"eV_against_the_top_on_the_structures_mesh": 0.0, "parting_Al1–C2_Å": 2.23, "bonded": "Al to 3 Al and 1 Ti; C to 1 Al; Al to a spectator's C (×3)"}, "after": {"eV_against_the_top_on_the_structures_mesh": -0.21, "parting_Al1–C2_Å": 3.37, "bonded": "Al to 3 Al and 1 Ti; C to 1 Al; Al to a spectator's C (×3)"}}, "at_the_top": {"bonds_to_the_slab_Å": {"Al1–Al(s)": [2.61, 2.67, 2.7], "Al1–Ti(s)": [2.73], "C2–Al(s)": [2.23]}, "own_bonds_Å": {"Al1–C2": 2.23, "C2–H3": 1.12, "C2–H4": 1.11, "C2–C5": 1.54, "C5–H6": 1.1, "C5–H7": 1.1, "C5–H8": 1.1}, "bader_charge_e": "not given, as its basins were doubtful", "work_function_eV": {"the_layer_alone": 4.18, "with_it": 3.75}, "wavenumbers_cm-1": "105i 72 115 144 211 256 345 372 409 427 848 926 963 1155 1184 1358 1367 1439 1452 2753 2889 2911 2969 2993", "to_the_nearest_spectators_Å": ["Al1–C(l) 1.98", "Al1–C(l) 1.99", "Al1–C(l) 2.09"], "structure_Å": "Al1 0.00 0.00 0.42; C2 0.10 -1.80 1.74; H3 0.59 -0.94 2.29; H4 0.87 -2.57 1.97; C5 -1.24 -2.12 2.44; H6 -1.65 -3.07 2.06; H7 -1.14 -2.21 3.53; H8 -2.00 -1.34 2.25; Ti(s) -1.97 1.05 -1.15; Al(s) 0.38 -0.18 -2.21; Al(s) -0.06 -2.60 -0.33; Al(s) 1.45 2.08 -0.20; C(l) 1.73 0.13 -0.55; C(l) -1.06 -0.92 -1.00; C(l) -0.58 2.00 0.16"}}, "doubts": ["Some of these results are doubtful; see the notes after them."], "notes_on_the_results": {"doubts": ["Al(C2H5)*, with the layer, moves an atom of the slab by about 2.15 Å, so it doesn't simply lie on the face as that was cut.", "Al*, with the layer, moves an atom of the slab by about 1.62 Å, so it doesn't simply lie on the face as that was cut.", "C2H5*, with the layer, moves an atom of the slab by about 2.07 Å, so it doesn't simply lie on the face as that was cut.", "The top, with the layer, moves an atom of the slab by about 2.27 Å, so it doesn't simply lie on the face as that was cut."]}, "run_times": ["a search for a fragment's layers with the learned potential PET-MAD (108 atoms): 3,898 s on 16 vCPUs (AMD EPYC).", "anneals by molecular dynamics, and relaxations with a learned potential, and not DFT (99 atoms): 114 s on one shared H100.", "relaxations with a learned potential, and not DFT (99 atoms): 2 s on one shared H100.", "rev-vdW-DF2 relaxation of a slab in our DFT code, 5 runs (99 atoms): 74 to 188 s each on 16 vCPUs (AMD EPYC, Intel Xeon).", "rev-vdW-DF2 single point on a slab in our DFT code, with a search for lower electronic states, 4 runs (99 to 107 atoms): 62 to 296 s each on 16 vCPUs (AMD EPYC, Intel Xeon).", "a search for a fragment's poses with the learned potential PET-MAD (92 atoms): 534 s on 16 vCPUs (Intel Xeon).", "a search for a step's saddles with the learned potential PET-MAD, 2 runs (92 to 107 atoms): 602 to 2,062 s each on 16 vCPUs (AMD EPYC, Intel Xeon).", "a search for a fragment's poses among spectators with the learned potential PET-MAD (107 atoms): 1,607 s on 16 vCPUs (Intel Xeon).", "rev-vdW-DF2 search for a saddle and its ends in our DFT code, with the learned potential PET-MAD choosing the steps (107 atoms): 535 s on 16 vCPUs (AMD EPYC).", "r²SCAN+rVV10 single point on a slab in our DFT code, with a search for lower electronic states, 2 runs (99 to 107 atoms): 107 to 130 s each on 16 vCPUs (AMD EPYC).", "optB88-vdW single point on a slab in our DFT code, with a search for lower electronic states, 2 runs (99 to 107 atoms): 42 to 67 s each on 16 vCPUs (AMD EPYC).", "RPBE single point on a slab in our DFT code, with a search for lower electronic states, 2 runs (99 to 107 atoms): 41 to 79 s each on 16 vCPUs (AMD EPYC, Intel Xeon).", "rev-vdW-DF2 force constants of an adsorbate by finite differences in our DFT code, 2 runs (107 atoms): 400 to 621 s each on 16 vCPUs (AMD EPYC, Intel Xeon)."]}